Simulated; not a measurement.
{"formula": "Sc2V2O7", "space_group": "Fd-3m", "property": "Bader charges", "method": {"name": "r²SCAN+U (U = 1 eV on V), with Bader's analysis of the density", "program": "our DFT code", "known_error": "In our tests on over 100 crystals, our DFT code's and VASP's mean charges of an element differed by 0.01 e in the median, and by about 0.3 e at most, in perchlorates, where our DFT code's match a calculation with all the electrons."}, "notes": ["Sites are numbered by element in the order of the structure's list, and are given only where an element's atoms differ by 0.05 e or more.", "A Bader charge is not an oxidation state: in a salt it's usually smaller, and in an alloy it also counts how the atoms share the space.", "Our own script averages the atoms' charges, and gives any maximum of the density on a bond between two like atoms of a non-metal or metalloid to those atoms.", "The remaining notes are on the crystal's structure and ground state.", "r²SCAN+U can choose the wrong magnetic order, or give one to a crystal that really has none.", "A U can give moments to a compound with one d electron that really has none, as it does the metal SrVO₃, and VO₂, whose ions really pair."], "caution": "The crystal's structure or ground state is in some doubt; see the notes after the results.", "structure": {"origin_choice": 2, "cell": {"a": 9.694}, "sites": [["Sc", "16c", 0, 0, 0], ["V", "16d", 0.5, 0.5, 0.5], ["O", "8a", 0.125, 0.125, 0.125], ["O", "48f", 0.4128, 0.125, 0.125]], "relaxed_in": "r²SCAN+U (U = 1 eV on V)", "starting_structure": "a calculated one from the Alexandria database"}, "values": {"mean_charges_e": {"Sc": 2.15, "V": 2.26, "O": -1.26}, "charges_of_unlike_sites_e": {"O1": -1.38, "O2": -1.24}, "mean_basin_volumes_Å3": {"Sc": 8.6, "V": 6.8, "O": 11.9}}, "ground_state": {"method": "r²SCAN+U", "program": "our DFT code", "energy_above_hull_meV_per_atom": 56, "magnetic_order": "ferromagnetic"}, "notes_on_the_results": {"notes": ["The remaining notes are on the crystal's structure and ground state.", "Another structure of this formula, one from the Materials Project in space group C2/m, lies 38 meV per atom below the crystal.", "The gap depends on the magnetic order: on the k-points of the final runs in r²SCAN+U, an order with opposed spins at +5.1 meV per V has a gap about 0.4 eV wider than the given order's."]}, "run_times": {"this_property": ["Our DFT code, r²SCAN+U single point with Bader charges (22 atoms, 6×6×6 k-mesh, spin-polarised): 40 s on 4 vCPUs (AMD EPYC)."]}}